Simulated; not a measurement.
{"formula": "NaHgCl3", "space_group": "Pnma", "property": "Seebeck coefficient against doping and temperature", "of": {"carriers": "holes"}, "method": {"name": "Boltzmann equation at a constant relaxation time, on r²SCAN's bands with spin–orbit coupling and without rVV10", "program": "The DFT code and BoltzTraP2 26.3.1", "known_error": "In our only tests with gaps over 1 eV in r²SCAN, on three oxides and TiCoSb, whose gaps reach 2.2 eV, it fell short of all 14 measured coefficients, typically by a third. Our checks add no k-points between the lines that a note describes, so a value can occasionally be off by several times what they show, above all where many bands cross near an edge, as in a supercell."}, "notes": ["Each mass is that of one parabolic band with as many holes and the same conductivity or Seebeck coefficient.", "The values without an axis are for grains of all orientations side by side.", "While one sign of carrier conducts, the coefficient depends on how the relaxation time changes with energy, and not on its length. The second set of values has scattering in proportion to the density of states, which in doped crystals missed measurements by more, nearly always falling short, and sometimes had the wrong sign.", "Doping only moves the Fermi level in the static crystal's bands, which is crude at 10²¹ per cm³. Phonon drag and polarons are left out, and whether the crystal can be so doped or so heated isn't calculated.", "The remaining notes are on the crystal's structure and ground state.", "The gap of a halide in r²SCAN+rVV10 is typically 25 to 35% too narrow, by our tests."], "caution": "Some of these results are doubtful; see the notes after them.", "structure": {"cell": {"a": 8.219, "b": 4.063, "c": 15.493}, "sites": [["Na", "4c", 0.1287, 0.25, 0.0985], ["Hg", "4c", 0.1542, 0.25, 0.406], ["Cl", "4c", 0.1111, 0.25, 0.9151], ["Cl", "4c", 0.1478, 0.25, 0.5628], ["Cl", "4c", 0.5418, 0.25, 0.2327]], "relaxed_in": "r²SCAN+rVV10", "starting_structure": "a calculated one from the Materials Project"}, "values": {"net_doping_per_cm3": [1e+18, 1e+19, 1e+20, 1e+21], "seebeck_coefficient_microvolt_per_K": {"300 K": [652, 454, 255, 69], "600 K": [728, 529, 332, 147], "900 K": [785, 587, 389, 200]}, "seebeck_coefficient_with_scattering_by_density_of_states_microvolt_per_K": {"300 K": [629, 431, 232, 30], "600 K": [685, 486, 288, 89], "900 K": [731, 533, 334, 138]}, "seebeck_coefficient_by_axis_microvolt_per_K": {"a": {"300 K": [647, 449, 249, 45], "600 K": [698, 500, 301, 102], "900 K": [742, 543, 345, 148]}, "b": {"300 K": [671, 473, 277, 110], "600 K": [773, 575, 378, 196], "900 K": [827, 629, 431, 238]}, "c": {"300 K": [627, 429, null, null], "600 K": [null, null, null, null], "900 K": [null, null, null, null]}}, "conductivity_over_relaxation_time_1e18_per_ohm_m_s": {"300 K": [0.0091, 0.091, 0.89, 6.8], "600 K": [0.006, 0.06, 0.59, 4.7], "900 K": [0.004, 0.04, 0.4, 3.5]}, "conductivity_over_relaxation_time_by_axis_1e18_per_ohm_m_s": {"a": {"300 K": [0.018, 0.18, 1.8, 13], "600 K": [0.011, 0.11, 1.0, 7.4], "900 K": [0.0061, 0.061, 0.59, 4.6]}, "b": {"300 K": [0.007, 0.07, 0.7, 6.6], "600 K": [0.0061, 0.061, 0.61, 5.7], "900 K": [0.0051, 0.051, 0.51, 4.8]}, "c": {"300 K": [0.0018, 0.018, null, null], "600 K": [null, null, null, null], "900 K": [null, null, null, null]}}, "fermi_level_below_the_valence_band_top_eV": {"300 K": [-0.14, -0.08, -0.02, 0.08], "600 K": [-0.34, -0.22, -0.1, 0.04], "900 K": [-0.57, -0.39, -0.21, -0.02]}, "conductivity_mass_in_electron_masses": {"300 K": [3.1, 3.1, 3.1, 4.2], "600 K": [4.7, 4.7, 4.8, 6.0], "900 K": [7.0, 7.0, 7.1, 8.2]}, "seebeck_mass_in_electron_masses": {"300 K": [3.4, 3.4, 3.3, 2.4], "600 K": [3.1, 3.1, 3.0, 3.0], "900 K": [3.2, 3.2, 3.2, 3.2]}, "highest_power_factor_over_relaxation_time_1e10_W_per_m_K2_s": {"300 K": 6.8, "600 K": 11, "900 K": 14}, "doping_at_that_power_factor_per_cm3": {"300 K": 2e+20, "600 K": 6e+20, "900 K": 1e+21}, "seebeck_coefficient_at_that_power_factor_microvolt_per_K": {"300 K": 180, "600 K": 180, "900 K": 200}, "gap_of_these_bands_eV": 3.05}, "ground_state": {"method": "r²SCAN+rVV10", "program": "dft", "energy_above_hull_meV_per_atom": 46, "magnetic_order": "none"}, "notes_on_the_results": {"notes": ["The bands have a gap of 3.05 eV, against a gap of 3.09 eV without spin–orbit coupling.", "The sums count the calculated bands' states within 1.2 eV of the band edges, with BoltzTraP2's limit on the Fermi function's argument (fd._FD_XMAX) set to 60. For the second set, our script finds the mean squared velocity at each energy in bins of 0.005 meV, on up to eight randomly shifted k-meshes.", "BoltzTraP2 interpolated the bands from 315 k-points that symmetry leaves distinct, and misses further points near the edges by about 1 meV. The crystal's lattice planes lie up to 15.5 Å apart, so each k-point near a band edge was put on a line of 16 across the zone, at right angles to those planes. As a check, the sums were repeated with lines of half as many, and with a Fourier series that is smoother from one line to the next, each time with other random shifts. That changes the given tables of Seebeck coefficients and conductivities by 5% or less, with a coefficient's size taken as at least 86 μV/K and at most 500. Any that it changes by over 5%, or doesn't give, is null, as is an axis's coefficient wherever its conductivity is. So is any mass or power factor that rests on one, or itself changes by over 10%, or whose best doping isn't settled.", "The highest power factor is sought among the dopings of 10¹⁷ to 10²¹ per cm³ that give the coefficient the carriers' own sign, and leave the Fermi level within 0.5 eV of the gap. At 900 K it is still rising at one of those limits.", "The remaining notes are on the crystal's structure and ground state.", "The crystal's relaxation moved far from the starting structure."]}, "run_times": {"this_property": ["r²SCAN single point, 2 runs (20 atoms): 19 s (16 k-points) and 36 s (80 k-points) on 4 vCPUs (AMD EPYC).", "r²SCAN single point with band energies (20 atoms, 16 k-points, bands at 44 k-points): 12 s on 16 vCPUs (AMD EPYC).", "r²SCAN single point with band energies, 2 runs (20 atoms, 16 k-points): 17 s (bands at 7 k-points) and 19 s (bands at 8 k-points) on 4 vCPUs (AMD EPYC).", "r²SCAN+SOC single point with band energies, 3 runs (20 atoms, 16 k-points): from 39 s (bands at 24 k-points) to 1.7 min (bands at 74 k-points) on 16 vCPUs (Intel Xeon), summing to 3.1 min.", "r²SCAN+SOC single point with band energies, 2 runs (20 atoms, 16 k-points, bands at 116 k-points): 3.0 to 3.8 min each on 16 vCPUs (Intel Xeon).", "BoltzTraP2, band interpolation and Boltzmann transport, 3 runs (20 atoms, 25 bands): from 20 s (171 irreducible k-points) to 34 s (315 irreducible k-points) on 4 vCPUs (AMD EPYC), summing to 77 s.", "Together these used 2.9 vCPU-hours."]}}